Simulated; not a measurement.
{"formula": "Gd", "space_group": "Cmme", "property": "relaxed structure and formation energy", "method": {"name": "r²SCAN", "program": "dft", "known_error": "On elements in our tests, it missed measured volumes by 1.5% on average. Its competing phases and elements may have used any of our builds. Put on one zero, their energies agreed within 0.13 meV per atom in nine of ten, but about one magnetic run in fifty ended in another state."}, "notes": ["A learned potential took the relaxation's first steps, and DFT finished it. No distortion of lower symmetry was looked for, except any that an order of spins or orbitals brings, so the crystal may be unstable against one.", "The hull is built from a list of measured and predicted phases of these elements, in the same method. Most of those were relaxed by a learned potential and then loosely by DFT, which in a few left the potential's cell as it was.", "The states at the Fermi level are averaged over about 0.1 eV.", "r²SCAN can choose the wrong magnetic order in a metal."], "structure": {"cell": {"a": 3.778, "b": 6.05, "c": 5.962}, "sites": [["Gd", "4g", 0, 0.25, 0.2442]], "relaxed_in": "r²SCAN", "before_relaxation": {"source": "a calculated one from the Materials Project", "space_group": "Im-3m", "cell": {"a": 4.069}, "sites": [["Gd", "2a", 0, 0, 0]]}}, "values": {"formation_energy_eV_per_atom": 0.096, "energy_above_hull_meV_per_atom": 96, "cohesive_energy_eV_per_atom": 3.93, "band_gap_eV": 0.0, "states_at_fermi_level_per_eV_per_atom": 0.69, "unenhanced_sommerfeld_coefficient_mJ_per_K2_per_mol_of_atoms": 1.64, "density_g_per_cm3": 7.67, "volume_Å3_per_atom": 34.06, "magnetic_order": "antiferromagnetic", "kind_of_order_is_decided_in_this_method": true, "net_moment_μB_per_formula_unit": 0.0, "dimensions_of_bonding": 3, "is_polar": false, "nearest_neighbours_Å": {"Gd–Gd": 3.47}, "neighbours": {"Gd": "10 Gd at 3.47 to 3.78 Å"}}, "measured": ["Measured on Gd (α, P63/mmc): Sommerfeld coefficient 4.48 mJ/(K²·mol of atoms).", "Measured on Gd (α, P63/mmc): band gap 0 eV (a metal, no gap).", "Measured on Gd (phase not stated): band gap 0 eV (metallic, no gap).", "Measured on Gd (hexagonal, P63/mmc): cohesive energy 4.14 eV per atom.", "Measured on Gd (P63/mmc): cohesive energy 95.347 kcal/mol, or 4.1347 eV per atom (298 K, heat of sublimation at 25 C).", "Measured on Gd (P63/mmc): cohesive energy 4.12 eV per atom (heat of atomization).", "Measured on Gd (P63/mmc): density 7.87 g/cm³ (298 K, X-ray density).", "Measured on Gd (P63/mmc): density 7.87 g/cm³ (at STP).", "Measured on Gd (hexagonal, P63/mmc): density 7.87 g/cm³ (293 K).", "Measured on Gd (phase not stated): saturation moment per atom 7.63 μB (observed saturation moment).", "Measured on Gd (phase not stated): saturation moment per atom 7.55 μB (crystalline Gd).", "Measured on Gd (P63/mmc): saturation moment per atom 7.5 μB.", "Measured on Gd (P63/mmc): volume 33.05 Å³/atom (106 K, diffraction).", "Measured on Gd (P63/mmc): volume 33.10 Å³/atom (diffraction)."], "notes_on_the_results": {"notes": ["The crystal's relaxation began in space group Im-3m with 1 atom in the primitive cell, and didn't keep that symmetry.", "The formation energy is relative to ferromagnetic hcp Gd.", "Another structure of this formula, a measured one (COD 9010991) in space group P6_3/mmc, lies 96 meV per atom below the crystal. That structure has a formation energy of 0.000 eV per atom and 33.9 Å³ per atom, and is listed with 2 atoms in its primitive cell. On its own mesh of k-points, that structure's gap is zero in r²SCAN."]}, "run_times": {"relaxation_and_ground_state": ["r²SCAN single point, 9 runs (spin-polarised): from 4 s (1 atom, 7×7×7 k-mesh) to 30 s (4 atoms, 432 k-points, light settings) on 4 vCPUs (Intel Xeon), summing to 1.9 min.", "r²SCAN relaxation, 2 runs (1 atom, spin-polarised, 4 steps): 10 s (14×14×14 k-mesh) and 15 s (19×19×19 k-mesh) on 4 vCPUs (Intel Xeon).", "r²SCAN relaxation, 8 runs (spin-polarised): from 13 s (2 atoms, 1,372 k-points, 2 steps) to 47 s (4 atoms, 1,536 k-points, 5 steps) on 16 vCPUs (Intel Xeon), summing to 4.2 min.", "r²SCAN single point with band energies (4 atoms, 1,536 k-points, bands at 289 k-points, spin-polarised): 69 s on 16 vCPUs (Intel Xeon).", "Together these used 94 vCPU-minutes."]}}